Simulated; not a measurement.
{"series": "Guests making the same hops into vacancies of amorphous Ru₅₀Ti₅₀, in which only the guest changes", "guest": "Rh", "host": "amorphous Ru₅₀Ti₅₀", "what": "One Rh atom on a site of Ru or Ti, hopping into a vacancy of that site's element beside it. A real glass needn't diffuse by vacancies, which can close up, above all when it's warm.", "method": "Plane-wave PAW DFT in our DFT code, in neutral cells at the host's own lattice, with a Gaussian smearing of 0.1 eV and no vibrational terms. r²SCAN relaxed the atoms to about 0.025 eV/Å, and ran climbing-image elastic bands to 0.06, at the one k-point (¼, ¼, ¼) and without the program's default test that a top has only one unstable direction. Its energies are single points with a search for lower electronic states, on a shifted 2×2×2 mesh, with a smooth cutoff centred on 510 eV, and are extrapolated to no smearing. PBEsol and RPBE have the same structures, scaled to the host's volume in that functional, with no relaxation or search of their own, so a very low barrier can come out negative. They start from r²SCAN's state, or for a foreign guest from V to Ni afresh, with a moment on it.", "search": "The learned potential PET-MAD-S 1.6 tried 24 random vacancies, each with up to three of its nearest like atoms. 20 stayed open at both ends of a hop with a barrier, and each took its easiest such hop. r²SCAN ran 12 of them for the host's own atom, and these are among those that it confirmed. So they aren't a fair sample of all its sites, and probably favour that atom over a guest. A guest starts from that atom's band. The potential also relaxed three bowed paths for it, and r²SCAN ran the lowest that went another way, if that was about as low. Other neighbours' hops, and the vacancy's way back round the guest, weren't tried.", "definitions": "The substitution energy is that of exchanging a host atom for the guest, with both elements as reservoirs. It and the binding count from any lower state to which the host relaxed once its atom was put back (host_settled_by_eV). A vacancy's formation energy is against its own element too. The binding is positive where the guest makes the vacancy cheaper to form. The barrier is the path's top over its start. The activation over the host's own atom is the guest's barrier, less that atom's on the same hop and less the binding. An element's reference is its crystal, relaxed in each functional: face-centred cubic Rh; hexagonal close-packed Ru; hexagonal close-packed Ti. A rate is (kT/h) exp(−barrier/kT), with that prefactor assumed, for a guest that is already at the start. It ignores the hop back, and so is no rate of diffusion. Neighbours lie within 0.45 Å of the sum of the two covalent radii. Charges and volumes are Bader's, and are null where the program warned of unstable basins at or beside the guest, and for Be, whose charges proved erratic. Moments are Hirshfeld's, and in a host that is otherwise no magnet a small one on the cell alone may be an artefact. atoms_near lists those within 3.6 Å of the guest, by their x, y and z from it in Å. band is at the one k-point, and gives each image's distance of the guest from its start in Å, and its energy in eV. Of the other bands, an unfinished one was usually stopped as too high, so its top is no saddle, and one to no well ends under 0.05 eV below its top. band's_warnings are the program's own codes. estimated_change_at_a_relaxed_volume_eV comes from the pressures and the bulk modulus, and isn't included in any value.", "lab_check": "This missed its check. In 14 cases in glasses of metals alone, changes between guests in the main method's mean activation over the host's own atom were set against those in measured activation energies of diffusion (Hahn et al., 1987; Dörner and Mehrer, 1991; Sharma et al., 1994; Faupel et al., 2003). They were off by a mean of 0.28 eV, or 99% of their measured size, and 3 of the 6 over 0.3 eV had the right sign. No barrier, binding, substitution energy or vacancy's energy was checked by itself.", "known_errors": "Sites differ, and one guest's barriers in one host scatter by a median 60% of their mean. A missed path leaves a barrier too high. Twice as many bowed paths from another seed moved 48 barriers by a mean of 0.000 eV (0.0% of their mean size). Going from the one k-point to the mesh moved 1309 barriers of voids and vacancies by a mean of 0.05 eV (5% of their mean size), and a 3×3×3 mesh then moved 16 voids' barriers by a mean of 0.02 eV (1% of their mean size). VASP's r²SCAN, on the same structures, differed from 23 barriers by a mean of 0.005 eV (0.5% of their mean size). The test of a top's order left 13 voids' barriers unchanged, 12 of them in metallic glasses. Three more, in trial cells of nitrides, gave no comparison, as the repeat found a lower start. No larger cell was tried.", "the_host": {"cells": "3 periodic cells with no surface, chosen from four or five for a low energy and no strong Bragg peak, though so small a cell can be partly ordered or demixed. Learned potentials quenched them from the melt (NEP89, under 1 GPa, at about 100 K/ps; PET-MAD-S 1.6 at about 100 and 2000 K/ps). The learned PET-MAD-S 1.6 annealed each briefly and kept whichever of 510 or more local disturbances, swaps of unlike atoms among them, lowered it, and r²SCAN relaxed it to about zero stress. Such a glass can still settle further, and a deposited film can be more porous, less pure or crystalline.", "atoms_in_a_cell": {"Ru": 50, "Ti": 50}, "in_r²SCAN_without_spin": {"density_g_cm3": 8.17, "one_cell's_rough_bulk_modulus_GPa": 200, "states_at_the_Fermi_level_per_eV_and_atom": 0.7, "mean_Bader_charges_e": {"Ru": -1.29, "Ti": 1.29}}}, "over_the_hops": {"on_Ru_sites": {"substitution_energy_eV": {"count": 3, "mean": {"r²SCAN": -0.49, "PBEsol": -0.49, "RPBE": -0.47}, "r²SCAN's_range": [-0.53, -0.46], "r²SCAN's_standard_error": 0.02, "methods'_agreement_beyond_0.05_eV": {"on_each_member's_sign": {"agree": 3, "disagree": 0}, "on_each_pair's_order": {"agree": 1, "disagree": 0, "too_close_to_tell": 2}}}, "binding_to_the_vacancy_eV": {"count": 3, "mean": {"r²SCAN": 0.06, "PBEsol": 0.06, "RPBE": 0.06}, "r²SCAN's_range": [0.02, 0.14], "r²SCAN's_standard_error": 0.04, "methods'_agreement_beyond_0.05_eV": {"on_each_member's_sign": {"agree": 1, "disagree": 0, "too_close_to_tell": 2}, "on_each_pair's_order": {"agree": 2, "disagree": 0, "too_close_to_tell": 1}}}, "barrier_eV": {"count": 3, "mean": {"r²SCAN": 0.54, "PBEsol": 0.52}, "r²SCAN's_range": [0.79], "r²SCAN's_standard_error": 0.16, "methods'_agreement_beyond_0.05_eV": {"on_each_member's_sign": {"agree": 3, "disagree": 0}, "on_each_pair's_order": {"agree": 3, "disagree": 0}}}, "activation_over_the_host's_own_atom_eV": {"count": 3, "r²SCAN's_range": [-0.06], "r²SCAN's_standard_error": 0.13, "methods'_agreement_beyond_0.05_eV": {"on_each_member's_sign": {"agree": 2, "disagree": 0, "too_close_to_tell": 1}, "on_each_pair's_order": {"agree": 3, "disagree": 0}}}}, "on_Ti_sites": {"substitution_energy_eV": {"count": 1, "mean": {"r²SCAN": 0.4, "PBEsol": 0.36, "RPBE": 0.31}, "methods'_agreement_beyond_0.05_eV": {"on_each_member's_sign": {"agree": 1, "disagree": 0}}}, "binding_to_the_vacancy_eV": {"count": 1, "mean": {"r²SCAN": 0.09, "PBEsol": 0.02, "RPBE": 0.03}, "methods'_agreement_beyond_0.05_eV": {"on_each_member's_sign": {"agree": 0, "disagree": 0, "too_close_to_tell": 1}}}, "barrier_eV": {"count": 1, "mean": {"r²SCAN": 1.12, "PBEsol": 1.09, "RPBE": 0.96}, "methods'_agreement_beyond_0.05_eV": {"on_each_member's_sign": {"agree": 1, "disagree": 0}}}, "activation_over_the_host's_own_atom_eV": {"count": 1, "methods'_agreement_beyond_0.05_eV": {"on_each_member's_sign": {"agree": 0, "disagree": 0, "too_close_to_tell": 1}}}}}, "hops": [{"hop": 1, "cell": 1, "between_sites_of": "Ru", "barrier_eV": {"r²SCAN": 0.79, "PBEsol": 0.83, "RPBE": 0.76}, "end_over_start_eV": {"r²SCAN": 0.42, "PBEsol": 0.47, "RPBE": 0.45}, "substitution_energy_eV": {"r²SCAN": -0.46, "PBEsol": -0.47, "RPBE": -0.46}, "binding_to_the_vacancy_eV": {"r²SCAN": 0.14, "PBEsol": 0.13, "RPBE": 0.12}, "activation_over_the_host's_own_atom_eV": {"r²SCAN": -0.06, "PBEsol": -0.03, "RPBE": -0.04}, "barrier_of_the_host's_own_atom_eV": {"r²SCAN": 0.7, "RPBE": 0.68}, "vacancy's_formation_energy_with_no_guest_eV": {"r²SCAN": 1.43, "PBEsol": 1.34, "RPBE": 1.22}, "log10_of_the_hop's_rate_per_s": {"100 °C": {"r²SCAN": 2.2, "PBEsol": 1.7, "RPBE": 2.7, "spread": 1.0}, "400 °C": {"r²SCAN": 7.2, "PBEsol": 6.9, "RPBE": 7.5, "spread": 0.6}}, "in_r²SCAN": {"with_no_vacancy": {"distance_from_the_site_Å": 0.0, "neighbours": {"Ru": {"count": 5, "shortest_Å": 2.66, "mean_Å": 2.95}, "Ti": {"count": 8, "shortest_Å": 2.45, "mean_Å": 2.79}}, "charge_e": -1.41, "volume_Å³": 20.7, "moment_μB": 0.0}, "at_the_start": {"neighbours": {"Ru": {"count": 2, "shortest_Å": 2.62, "mean_Å": 2.71}, "Ti": {"count": 9, "shortest_Å": 2.55, "mean_Å": 2.85}}, "charge_e": -1.71, "volume_Å³": 23.9, "moment_μB": 0.0, "atoms_near": "Ti -2.26 -0.96 -0.70; Ru 1.67 -1.95 -0.49; Ti -1.63 -0.36 2.07; Ti 0.56 1.59 2.13; Ti -0.75 1.26 -2.32; Ru 2.68 0.61 0.54; Ti 0.73 2.82 -0.30; Ti -0.06 -1.72 -2.36; Ti 2.25 0.15 -1.95; Ti -2.27 1.93 0.58; Ti -0.45 -3.06 0.46"}, "at_the_top": {"neighbours": {"Ru": {"count": 5, "shortest_Å": 2.64, "mean_Å": 3.03}, "Ti": {"count": 6, "shortest_Å": 2.38, "mean_Å": 2.84}}, "charge_e": -1.3, "volume_Å³": 22.9, "moment_μB": 0.0, "atoms_near": "Ti -1.94 0.36 1.33; Ti 0.45 2.14 1.28; Ti -2.12 -0.37 -1.51; Ru 1.61 -1.40 -1.55; Ti -0.45 -2.67 -0.52; Ru 2.61 1.17 -0.42; Ru 1.22 -2.33 1.69; Ru -1.61 -1.96 1.99; Ru 2.42 0.25 2.23; Ti 0.18 -0.58 3.26; Ti -2.30 2.50 -0.33; Ti 3.21 -1.27 0.53; Ti -0.05 -1.19 -3.37"}, "moving_most_across_the_top": "the guest", "at_the_end": {"neighbours": {"Ru": {"count": 5, "shortest_Å": 2.63, "mean_Å": 2.8}, "Ti": {"count": 6, "shortest_Å": 2.41, "mean_Å": 2.72}}, "charge_e": -1.24, "volume_Å³": 20.8, "moment_μB": 0.0}, "jump_Å": 1.76, "neighbours_left_behind": 5, "other_atoms_that_moved_over_1_Å": [], "band": [[0.0, 0.0], [0.2, 0.11], [0.7, 0.53], [1.1, 0.76], [1.4, 0.67], [1.7, 0.5], [1.8, 0.43]], "moved_with_spin": false, "rise_in_the_cell's_pressure_from_start_to_top_GPa": 0.29, "estimated_change_at_a_relaxed_volume_eV": {"barrier": 0.01}}}, {"hop": 2, "cell": 1, "between_sites_of": "Ru", "barrier_eV": {"r²SCAN": 0.57, "PBEsol": 0.53, "RPBE": 0.5}, "end_over_start_eV": {"r²SCAN": 0.24, "PBEsol": 0.26, "RPBE": 0.24}, "substitution_energy_eV": {"r²SCAN": -0.46, "PBEsol": -0.47, "RPBE": -0.45}, "binding_to_the_vacancy_eV": {"r²SCAN": 0.02, "PBEsol": 0.01, "RPBE": 0.02}, "activation_over_the_host's_own_atom_eV": {"r²SCAN": -0.2, "PBEsol": -0.17, "RPBE": -0.19}, "barrier_of_the_host's_own_atom_eV": {"r²SCAN": 0.74, "PBEsol": 0.69, "RPBE": 0.67}, "vacancy's_formation_energy_with_no_guest_eV": {"r²SCAN": 1.45, "PBEsol": 1.38, "RPBE": 1.3}, "log10_of_the_hop's_rate_per_s": {"100 °C": {"r²SCAN": 5.2, "PBEsol": 5.8, "RPBE": 6.1, "spread": 0.9}, "400 °C": {"r²SCAN": 8.9, "PBEsol": 9.2, "RPBE": 9.4, "spread": 0.5}}, "in_r²SCAN": {"with_no_vacancy": {"distance_from_the_site_Å": 0.0, "neighbours": {"Ru": {"count": 4, "shortest_Å": 2.65, "mean_Å": 2.87}, "Ti": {"count": 7, "shortest_Å": 2.59, "mean_Å": 2.67}}, "charge_e": -1.42, "volume_Å³": 20.5, "moment_μB": 0.0}, "at_the_start": {"neighbours": {"Ru": {"count": 3, "shortest_Å": 2.75, "mean_Å": 3.03}, "Ti": {"count": 8, "shortest_Å": 2.53, "mean_Å": 2.76}}, "charge_e": -1.67, "volume_Å³": 23.5, "moment_μB": 0.0, "atoms_near": "Ti -1.13 2.13 0.75; Ti -2.19 -0.65 1.19; Ti 2.58 0.36 0.35; Ti 0.84 1.62 -1.91; Ti 0.80 -1.69 1.93; Ti 0.60 -2.43 -1.07; Ru -0.50 -0.56 -2.65; Ti -2.40 0.26 -1.54; Ru -1.96 -2.21 -0.77; Ru 2.22 -0.78 -2.29; Ru 1.93 2.73 0.22; Ti -0.56 0.76 3.33"}, "at_the_top": {"neighbours": {"Ru": {"count": 1, "shortest_Å": 2.88, "mean_Å": 2.88}, "Ti": {"count": 9, "shortest_Å": 2.35, "mean_Å": 2.84}}, "charge_e": -1.72, "volume_Å³": 24.5, "moment_μB": 0.0, "atoms_near": "Ti -1.58 1.73 0.14; Ti 2.45 -0.30 -0.56; Ti 0.55 -2.22 1.26; Ti -2.33 -1.26 0.44; Ti -0.84 0.21 2.67; Ti 0.58 1.03 -2.55; Ru 1.81 2.19 -0.52; Ti 0.72 2.49 1.75; Ti 0.26 -2.75 -1.67; Ti -2.58 -0.28 -2.21; Ru -0.73 -1.12 -3.33"}, "moving_most_across_the_top": "the guest", "at_the_end": {"neighbours": {"Ru": {"count": 3, "shortest_Å": 2.81, "mean_Å": 2.92}, "Ti": {"count": 8, "shortest_Å": 2.44, "mean_Å": 2.76}}, "charge_e": -1.7, "volume_Å³": 23.6, "moment_μB": 0.0}, "jump_Å": 2.3, "neighbours_left_behind": 6, "other_atoms_that_moved_over_1_Å": [], "band": [[0.0, 0.0], [0.4], [0.9, 0.53], [1.4, 0.48], [1.6, 0.47], [2.0, 0.37], [2.3]], "moved_with_spin": false, "rise_in_the_cell's_pressure_from_start_to_top_GPa": 0.02, "estimated_change_at_a_relaxed_volume_eV": {"barrier": 0.0}}}, {"hop": 3, "cell": 2, "between_sites_of": "Ru", "barrier_eV": {"PBEsol": 0.21, "RPBE": 0.24}, "end_over_start_eV": {"r²SCAN": -0.26, "PBEsol": -0.27}, "substitution_energy_eV": {"r²SCAN": -0.53, "PBEsol": -0.53, "RPBE": -0.51}, "binding_to_the_vacancy_eV": {"r²SCAN": 0.03, "PBEsol": 0.04, "RPBE": 0.03}, "activation_over_the_host's_own_atom_eV": {"r²SCAN": -0.5, "PBEsol": -0.49, "RPBE": -0.44}, "vacancy's_formation_energy_with_no_guest_eV": {"PBEsol": 1.84, "RPBE": 1.68}, "log10_of_the_hop's_rate_per_s": {"100 °C": {"r²SCAN": 9.5, "PBEsol": 10.1, "RPBE": 9.6, "spread": 0.6}, "400 °C": {"r²SCAN": 11.2, "PBEsol": 11.6, "RPBE": 11.3, "spread": 0.4}}, "in_r²SCAN": {"with_no_vacancy": {"distance_from_the_site_Å": 0.0, "neighbours": {"Ru": {"count": 8, "shortest_Å": 2.59, "mean_Å": 2.82}, "Ti": {"count": 4, "shortest_Å": 2.41, "mean_Å": 2.65}}, "charge_e": -0.87, "volume_Å³": 17.6, "moment_μB": 0.0}, "at_the_start": {"neighbours": {"Ru": {"count": 7, "shortest_Å": 2.57, "mean_Å": 2.83}, "Ti": {"count": 4, "shortest_Å": 2.5, "mean_Å": 2.59}}, "charge_e": -0.92, "volume_Å³": 18.6, "moment_μB": 0.0, "cell's_moment_μB": 0.9, "atoms_near": "Ti 1.00 0.25 2.27; Ti 1.78 -1.84 -0.24; Ti 0.68 2.47 0.14; Ru -2.44 -0.79 0.14; Ru 0.58 1.42 -2.23; Ti -1.53 -0.09 -2.24; Ru -1.52 1.11 2.05; Ru -0.56 -2.76 -0.08; Ru 2.74 0.77 -0.09; Ru -1.19 -1.51 2.33; Ru 0.62 -1.54 -2.57"}, "at_the_top": {"neighbours": {"Ru": {"count": 5, "shortest_Å": 2.63, "mean_Å": 2.82}, "Ti": {"count": 7, "shortest_Å": 2.43, "mean_Å": 2.87}}, "charge_e": -1.19, "volume_Å³": 20.4, "moment_μB": 0.0}, "moving_most_across_the_top": "the guest", "at_the_end": {"neighbours": {"Ru": {"count": 6, "shortest_Å": 2.74, "mean_Å": 2.88}, "Ti": {"count": 6, "shortest_Å": 2.48, "mean_Å": 2.73}}, "charge_e": -1.15, "volume_Å³": 20.2, "moment_μB": 0.0}, "jump_Å": 2.39, "neighbours_left_behind": 6, "other_atoms_that_moved_over_1_Å": [], "band": [[0.0, 0.0], [0.1, -0.02], [0.3, -0.01], [0.7, 0.13], [1.2, 0.22], [1.9, -0.01], [2.3, -0.31], [2.4, -0.15], [2.4, -0.23], [2.4, -0.36]], "band's_warnings": ["neb_end_point"], "moved_with_spin": false, "rise_in_the_cell's_pressure_from_start_to_top_GPa": -0.22, "estimated_change_at_a_relaxed_volume_eV": {"barrier": -0.01}}}, {"hop": 4, "cell": 3, "between_sites_of": "Ti", "barrier_eV": {"r²SCAN": 1.12, "PBEsol": 1.09, "RPBE": 0.96}, "end_over_start_eV": {"r²SCAN": 0.24, "PBEsol": 0.23, "RPBE": 0.19}, "substitution_energy_eV": {"r²SCAN": 0.4, "PBEsol": 0.36, "RPBE": 0.31}, "binding_to_the_vacancy_eV": {"r²SCAN": 0.09, "PBEsol": 0.02, "RPBE": 0.03}, "activation_over_the_host's_own_atom_eV": {"r²SCAN": 0.0, "PBEsol": 0.13, "RPBE": 0.02}, "vacancy's_formation_energy_with_no_guest_eV": {"r²SCAN": 2.28, "PBEsol": 2.26, "RPBE": 2.06}, "log10_of_the_hop's_rate_per_s": {"100 °C": {"r²SCAN": -2.2, "PBEsol": -1.9, "RPBE": -0.1, "spread": 2.1}, "400 °C": {"r²SCAN": 4.8, "PBEsol": 5.0, "RPBE": 5.9, "spread": 1.1}}, "in_r²SCAN": {"with_no_vacancy": {"distance_from_the_site_Å": 0.2, "neighbours": {"Ru": {"count": 7, "shortest_Å": 2.58, "mean_Å": 2.74}, "Ti": {"count": 5, "shortest_Å": 2.41, "mean_Å": 2.86}}, "charge_e": -0.84, "volume_Å³": 17.7, "moment_μB": 0.0}, "at_the_start": {"neighbours": {"Ru": {"count": 7, "shortest_Å": 2.57, "mean_Å": 2.74}, "Ti": {"count": 4, "shortest_Å": 2.41, "mean_Å": 2.81}}, "charge_e": -0.82, "volume_Å³": 18.3, "moment_μB": 0.0, "atoms_near": "Ti -1.80 -1.47 -0.64; Ru 2.47 -0.67 0.29; Ru -0.54 2.37 -0.89; Ti 0.61 0.61 2.53; Ru 0.60 -2.63 -0.41; Ru 1.74 1.99 0.84; Ru 1.90 1.21 -1.63; Ru -1.96 -0.48 1.94; Ru -0.31 0.00 -2.90; Ti -2.63 1.41 0.43; Ti 0.98 -2.15 2.08; Ti 2.35 -0.96 -2.54"}, "at_the_top": {"neighbours": {"Ru": {"count": 7, "shortest_Å": 2.54, "mean_Å": 2.89}, "Ti": {"count": 4, "shortest_Å": 2.41, "mean_Å": 2.74}}, "charge_e": -0.75, "volume_Å³": 19.2, "moment_μB": 0.0, "atoms_near": "Ti 1.52 -0.30 1.84; Ru -2.12 -1.36 0.27; Ru 2.13 1.34 -0.52; Ru -0.36 1.42 -2.36; Ti -2.50 0.79 -0.96; Ti -0.84 -1.74 -2.07; Ti 1.10 -2.67 0.42; Ru 2.56 -1.16 -1.03; Ru -0.60 -1.52 2.53; Ru -0.84 1.28 2.64; Ru 1.35 2.44 1.70"}, "moving_most_across_the_top": "the guest", "at_the_end": {"neighbours": {"Ru": {"count": 7, "shortest_Å": 2.59, "mean_Å": 2.68}, "Ti": {"count": 4, "shortest_Å": 2.51, "mean_Å": 2.68}}, "charge_e": -0.84, "volume_Å³": 17.2, "moment_μB": 0.0}, "jump_Å": 3.02, "neighbours_left_behind": 6, "other_atoms_that_moved_over_1_Å": [], "band": [[0.0, 0.0], [0.1, 0.11], [0.4, 0.32], [0.8, 0.63], [1.2, 0.97], [1.6, 1.14], [2.1, 0.92], [2.5, 0.62], [2.9, 0.24], [3.0, 0.15]], "moved_with_spin": false, "rise_in_the_cell's_pressure_from_start_to_top_GPa": 0.29, "estimated_change_at_a_relaxed_volume_eV": {"barrier": 0.02}}}], "run_times": ["r²SCAN relaxations and elastic bands in our DFT code, for a hop into a vacancy, 8 runs (99 atoms): 20 to 54 s each on one H200.", "searches for lower electronic states, and single points in r²SCAN, PBEsol and RPBE, in our DFT code, 14 runs (99 to 100 atoms): 38 to 124 s each on one H200.", "a search for paths on the learned potential PET-MAD-S 1.6, 4 runs (99 atoms): 620 to 880 s each on 4 vCPUs (AMD EPYC).", "r²SCAN relaxations in our DFT code, of a guest on the host's site, 4 runs (100 atoms): 128 to 243 s each on 8 vCPUs (AMD EPYC).", "r²SCAN relaxation of an element's crystal in our DFT code, 3 runs (1 to 2 atoms): 9 to 12 s each on 8 vCPUs (AMD EPYC).", "PBEsol relaxation of an element's crystal in our DFT code, 3 runs (1 to 2 atoms): 7 to 9 s each on 8 vCPUs (AMD EPYC).", "RPBE relaxation of an element's crystal in our DFT code, 3 runs (1 to 2 atoms): 8 to 9 s each on 8 vCPUs (AMD EPYC).", "searches for lower electronic states, and single points in r²SCAN, PBEsol and RPBE, in our DFT code (100 atoms): 43 s on one H100."]}